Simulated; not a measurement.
{"fragment": "SiI3N(C(CH3)(NCH(CH3)2))(CH(CH3)2)", "formula": "SiC8H17N2I3", "face": "NiSi(010)", "about": "Part of a network of reactions for the thermal atomic layer deposition of NiSi on itself. The slab was cut from the crystal at rev-vdW-DF2's lattice (a = 5.156, b = 3.364, c = 5.600 Å), and is 6.7 Å thick, with its lowest 40% of atoms held and Ni and Si outermost. In rev-vdW-DF2 its surface energy is 16% above that of the lowest face that was tried, (111), at chemical potentials midway between those of the film's equilibria with its two neighbouring solids. In rev-vdW-DF2's tests of this slab with Cl, CO and an adatom, a finer k-mesh than the energies' moved an energy of adsorption by up to 0.01 eV (0.9%), a wider cell (where the site was the same) by 0.05 eV (3.9%), and more held layers by 0.03 eV (2.3%), where the percentages are of those energies' mean size. Large adsorbates in the wide cell also shift the top atoms sideways, by up to 0.5 Å, which those tests don't cover. ", "method": "Plane-wave PAW DFT. rev-vdW-DF2 made the structures and vibrations, from starts that learned potentials proposed, and r²SCAN+rVV10, optB88-vdW and RPBE are single points on those structures. optB88-vdW is close kin to rev-vdW-DF2, so their agreement shows little, and RPBE has no dispersion, so it binds large fragments too weakly. A star marks what is adsorbed. Each fragment is alone in its cell on a clean face, where a film that grows is crowded and rough. Energies are electronic, with no zero-point energy unless they say so. The slab is Ni60Si60, with its lowest 48 atoms held, in a cell of 1.73 nm² by 27.5 Å, with a dipole correction. Its k-mesh is 2×2 shifted for structures and 3×3 shifted for energies, which are extrapolated from a Gaussian smearing of 0.2 eV. Each energy had a search for lower electronic states. rev-vdW-DF2's also tested for a magnet, and the other methods have spin only where it found one. Free molecules and solids were relaxed in rev-vdW-DF2 too, in cells and meshes of their own, and each method has one cutoff for them and the slab. Atoms count as bonded within 1.22 times the sum of their covalent radii plus 0.1 Å, and hollows of different stacking aren't told apart. Wavenumbers are with the slab held still, so by the reduced mass the stretch of a bond to one of its atoms is too low, by up to about half where that atom is much the lighter.", "search": "The learned potential PET-MAD relaxed 112 starts, which were made by bringing the free molecule down onto the face, so a form that lies behind a barrier isn't among them. It then tried 96 changes to the lowest. Another learned potential relaxed 144 more starts. DFT relaxed 4 of the proposed structures.", "known_errors": ["Against 9 binding energies of H, O and small molecules on Ru, Rh and Ir, derived from measurements, the mean absolute error was 0.33 eV (29% of the mean size) in rev-vdW-DF2, 0.49 (43%) in r²SCAN+rVV10, 0.33 (29%) in optB88-vdW and 0.29 (25%) in RPBE. In rev-vdW-DF2, all of them were too strong. RPBE's error is mostly that of NH₃ and two alkanes, which it binds too weakly or not at all. In rev-vdW-DF2, 7 differences between them of over 0.2 eV (0.61 on average) were 25% off, and 100% had the right sign. So rev-vdW-DF2 missed our pass mark (0.2 eV and 25%, with differences under 50% off and 85% right in sign). Trends between faces are barely tested. No measured case had a halogen, a precursor or a large ligand, or was on Mo or a compound.", "A random 75 early fragments were searched again, about three times as hard and from another seed. In rev-vdW-DF2 that found a state over 0.1 eV lower (3% of a mean formation energy) in 6 of them, by at most 0.8 eV. The larger ones among them had had about 50 to 65 starts on PET-MAD, where later ones have 112."], "first_starts_that_became_something_else_on_PET-MAD": {"SiI2N(C(CH3)(NCH(CH3)2))(CH(CH3)2)* + I*": 1}, "adsorption_energy_eV": {"reaction": "SiI3N(C(CH3)(NCH(CH3)2))(CH(CH3)2)(g) → SiI3N(C(CH3)(NCH(CH3)2))(CH(CH3)2)*", "rev-vdW-DF2": -0.93, "r²SCAN+rVV10": -1.0, "optB88-vdW": -1.04, "signs": "differ, but only by RPBE's"}, "formation_energy_eV": {"reaction": "8 CH4(g) + 2 NH3(g) + SiH4(g) + 3 HI(g) → SiI3N(C(CH3)(NCH(CH3)2))(CH(CH3)2)* + 14 H2(g)", "rev-vdW-DF2": 3.15, "r²SCAN+rVV10": 3.91, "optB88-vdW": 2.88, "signs": "agree"}, "desorption": {"about": "Whole, by detailed balance with an ideal gas, assuming that every collision sticks with no barrier, on 15 sites a nm². It may react sooner. The adsorbate's atoms vibrate harmonically on a rigid slab, with imaginary modes and those under 50 cm⁻¹ raised to that, which understates the entropy of what is loosely bound.", "°C": [200, 300, 400], "rev-vdW-DF2_zero_point_change_on_adsorbing_eV": -0.03, "free_energy_of_adsorption_at_10_Pa_eV": {"rev-vdW-DF2": [0.52, 0.82, 1.12], "r²SCAN+rVV10": [0.45, 0.75, 1.05], "optB88-vdW": [0.42, 0.72, 1.01]}, "log10_rate_constant_per_s": {"rev-vdW-DF2": [9.1, 10.7, 11.8], "r²SCAN+rVV10": [8.4, 10.1, 11.3], "optB88-vdW": [8.0, 9.8, 11.0], "range": [1.1, 0.9, 0.8]}, "unbound_at_this_structure_or_too_weakly_bound_for_a_rate_in": ["RPBE"]}, "in_rev-vdW-DF2": {"bonded": "I to 1 Ni; I to 1 Si", "bonds_to_the_slab_Å": {"I29–Ni(s)": [2.62], "I30–Si(s)": [2.78]}, "own_bonds_Å": {"C1–C5": 1.5, "C5–N6": 1.27, "N6–C7": 1.46, "C7–C9": 1.53, "C7–C13": 1.53, "C5–N17": 1.46, "N17–C18": 1.51, "C18–C20": 1.53, "C18–C24": 1.52, "N17–Si28": 1.71, "Si28–I29": 2.58, "Si28–I30": 2.64, "Si28–I31": 2.47}, "bader_charge_e": -0.01, "bader_charges_e": {"C1": 0.03, "C5": 0.98, "N6": -1.11, "C7": 0.36, "C9": 0.03, "C13": 0.03, "N17": -1.46, "C18": 0.31, "C20": 0.02, "C24": 0.02, "Si28": 1.7, "I29": -0.25, "I30": -0.27, "I31": -0.43}, "work_function_eV": {"clean": 5.02, "with_it": 4.42}, "d_band_centre_of_the_bonded_atoms_when_clean_eV": -1.77, "largest_move_of_a_slab_atom_Å": 0.55, "wavenumbers_cm-1": "14i 23 24 32 37 44 47 61 70 78 83 89 92 106 114 115 129 141 157 169 194 210 215 240 264 287 298 300 355 363 385 429 449 468 481 578 597 630 818 842 886 903 909 912 928 932 961 1027 1037 1094 1096 1106 1118 1134 1156 1162 1295 1303 1310 1341 1342 1349 1351 1362 1370 1415 1420 1425 1427 1431 1434 1437 1445 1450 1458 1652 2862 2875 2937 2940 2941 2944 2950 3003 3006 3008 3010 3010 3014 3020 3026 3028 3057", "poses_and_their_eV_above_it_on_the_structures_mesh": [["I to 1 Ni; I to 1 Si", 0.0], ["N to 1 Si; I to 1 Ni", 0.02], ["N to 1 Si", 0.23]], "structure_Å": "C1 0.00 0.00 6.68; H2 0.75 -0.80 6.53; H3 -0.97 -0.49 6.85; H4 0.29 0.59 7.55; C5 -0.06 0.89 5.46; N6 0.45 2.05 5.51; C7 0.51 2.97 4.38; H8 0.12 2.50 3.45; C9 1.97 3.36 4.16; H10 2.60 2.49 3.93; H11 2.38 3.85 5.06; H12 2.05 4.06 3.31; C13 -0.33 4.20 4.72; H14 0.08 4.70 5.61; H15 -0.31 4.91 3.88; H16 -1.37 3.94 4.94; N17 -0.68 0.30 4.28; C18 0.12 -0.71 3.51; H19 -0.27 -0.68 2.47; C20 -0.04 -2.14 4.03; H21 -1.09 -2.41 4.17; H22 0.49 -2.29 4.98; H23 0.39 -2.84 3.29; C24 1.59 -0.31 3.45; H25 2.05 -0.28 4.45; H26 2.15 -1.05 2.84; H27 1.72 0.67 2.97; Si28 -2.30 0.66 3.88; I29 -3.44 -1.20 2.51; I30 -2.78 2.73 2.30; I31 -3.59 1.25 5.91; Ni(s) -2.35 -0.92 0.14; Si(s) -2.32 1.34 -0.07"}, "doubts": ["Some of these results are doubtful; see the notes after them."], "notes_on_the_results": {"doubts": ["It moves distant atoms of the slab by up to 0.42 Å, so its energy may include a change of the face itself."]}, "run_times": ["a search for a fragment's poses with the learned potential PET-MAD (151 atoms): 1,510 s on 16 vCPUs (Intel Xeon).", "relaxations with a learned potential, and not DFT (151 atoms): 43 s on one shared H100.", "rev-vdW-DF2 relaxation of a slab, 5 runs (120 to 151 atoms): 128 to 1,468 s each on 16 vCPUs (AMD EPYC, Intel Xeon).", "rev-vdW-DF2 single point on a slab, with a search for lower electronic states, 4 runs (120 to 151 atoms): 47 to 2,034 s each on 16 vCPUs (AMD EPYC, Intel Xeon).", "r²SCAN+rVV10 single point on a slab, with a search for lower electronic states, 2 runs (120 to 151 atoms): 408 to 1,125 s each on 16 vCPUs (AMD EPYC, Intel Xeon).", "optB88-vdW single point on a slab, with a search for lower electronic states, 2 runs (120 to 151 atoms): 124 to 158 s each on 16 vCPUs (AMD EPYC).", "RPBE single point on a slab, with a search for lower electronic states, 2 runs (120 to 151 atoms): 61 to 148 s each on 16 vCPUs (AMD EPYC).", "rev-vdW-DF2 force constants of an adsorbate by finite differences in the DFT code, 6 runs (151 atoms): 1,155 to 4,919 s each on 16 vCPUs (AMD EPYC, Intel Xeon)."]}